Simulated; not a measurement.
{"formula": "BaGa2H2", "space_group": "P-3m1", "property": "optical response and colour of a metal", "method": {"name": "r²SCAN", "program": "dft", "known_error": "In our tests on 21 metals, its reflectance near 633 nm missed the measured one by 4 percentage points in the median, but by 19 to 28 in copper, TiN and AuAl₂, and in an earlier test by 38 in VN."}, "notes": ["The spectrum is that of independent particles, without local fields or spin–orbit coupling. The free electrons' damping isn't calculated, but taken as 0.1 eV. The transitions between bands are smeared by 0.1 eV, and their lifetimes, which would smooth peaks and dips, are left out.", "A reflectance is a flat surface's at normal incidence, and the colour is that of its mirror reflection in daylight. They and ε are means over polarisations. The film is free-standing and has that mean ε, and the sunlight is AM1.5G. The sphere is far smaller than the wavelength, and a value for a range is a mean over photon energy. The dip is the lowest clear local minimum from 390 to 750 nm, and its place is only rough."], "caution": "Some of these results are doubtful; see the notes after them.", "values": {"unscreened_plasma_energy_of_free_electrons_eV": null, "polarisation_of_plasmon_and_onset": "none, as they are those of the mean ε", "lowest_plasmon_eV": null, "interband_onset_eV": null, "reflectance_percent": {"450 nm": 41, "550 nm": 39, "633 nm": 39, "650 nm": 39}, "permittivity_at_633_nm": {"ε1": 7.8, "ε2": 9.9}, "dip_in_reflectance": {"wavelength_nm": 580, "reflectance_percent": 38}, "interband_ε2": {"0.5 eV": 4.3, "0.75 eV": 4.1, "1 eV": 9.4, "1.25 eV": 13, "1.5 eV": 15, "2 eV": 9.7, "3 eV": 15, "5 eV": 6.4}, "colour_CIELAB": {"L*": 69, "a*": 1, "b*": -3, "C*": 3}, "sunlight_absorbed_by_an_opaque_piece_percent": 60, "daylight_through_a_10_nm_film_percent": 39, "width_of_hyperbolic_range_eV": 0.0, "absorption_of_a_small_sphere_in_water_um2_per_um3": {"400 to 700 nm": 10, "700 to 1350 nm": 2.9}, "mean_interband_ε2_from_800_to_2500_nm": 9.3}, "structure": {"cell": {"a": 4.513, "c": 4.96}, "sites": [["Ba", "1a", 0, 0, 0], ["Ga", "2d", "1/3", "2/3", 0.468], ["H", "2d", "1/3", "2/3", 0.131]], "relaxed_in": "r²SCAN", "starting_structure": "a measured one, of the deuterated compound, from the Crystallography Open Database"}, "ground_state": {"method": "r²SCAN", "program": "dft", "energy_above_hull_meV_per_atom": 0, "magnetic_order": "none"}, "notes_on_the_results": {"notes": ["In this method it is a semimetal, whose few free carriers depend on how the Fermi level is smeared. Their plasma energy comes out about 1.2 eV (1.3 across c and 1.0 along c), which is too rough to count as a value, and the plasmon gets none either.", "Up to 8 eV, the mean ε₂ of the transitions between bands has local peaks of 15 at 1.4 eV and 15 at 3.1 eV. It is already over 1 at 0.3 eV, the lowest energy that is looked at, so no onset is given.", "At 633 nm, by axis, ε is 5.7 + 14i across c and 12 + 1.4i along c. Depending on the polarisation, it reflects 43% across c and 31% along c, a contrast of 12 points.", "The absorption of a small sphere of it in water has no strong, clear peak between 0.5 and 5 eV, but rises to 78 μm² per μm³ by 5 eV. The sphere's plasmon needs ε₁ near −3.5 and a small ε₂.", "From 3.20 eV to 5.22 eV, ε₁ is negative for one polarisation and positive for another. But to count as hyperbolic it has to be larger in size than ε₂ in both, and no such range is 0.05 eV wide. Within that stretch it comes nearest at 4.17 eV, where ε is −3.6 + 6.8i across c and 6.7 + 12i along c."]}, "run_times": {"this_property": ["r²SCAN single point with independent-particle optics (5 atoms, 900 k-points, 32 empty bands): 8.9 min on 4 vCPUs (AMD EPYC)."]}}